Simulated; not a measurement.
{"formula": "Nb3Au2", "space_group": "I4/mmm", "property": "phonon-limited electrical resistivity", "method": {"name": "Harmonic phonons and their coupling to the electrons by linear response in PBEsol, with spin–orbit coupling, and then the Boltzmann equation, whose result our own script scales to the converged plasma energy", "program": "dft", "known_error": "In our tests on 16 heavy metals it gave 0.6 to 1.3 times the measured resistivities, and typically 0.85 times."}, "notes": ["The mesh of phonons stands for a supercell 14 Å wide. The electrons' smearing of 0.4 eV, with which the phonons were calculated, can hide a weak charge-density wave. For the sums over the Fermi surface, the phonons and their coupling were interpolated onto a much denser mesh.", "The resistivity that is given without an axis is the inverse of the conductivity's mean over directions, the mean free path is a mean too, and the plasma energy a root mean square.", "In our tests on 19 superconductors, which were without spin–orbit coupling, λ in PBEsol missed the value inferred from experiment by a factor of 1.4 on average.", "It's in PBEsol since we don't run r²SCAN's linear response with spin–orbit coupling."], "caution": "Some of these results are doubtful; see the notes after them.", "structure": {"cell": {"a": 3.403, "c": 15.278}, "sites": [["Nb", "2a", 0, 0, 0], ["Nb", "4e", 0, 0, 0.3999], ["Au", "4e", 0, 0, 0.1994]], "relaxed_in": "r²SCAN", "starting_structure": "a measured one from the Crystallography Open Database"}, "values": {"resistivity_300K_microohm_cm": 28, "resistivity_by_axis_300K_microohm_cm": {"a": 24, "c": 40}, "resistivity_rise_300K_percent_per_K": 0.36, "resistivity_77K_microohm_cm": 4.3, "resistivity_of_8nm_wire_along_best_of_three_axes_300K_microohm_cm": 37, "current_weighted_mean_free_path_300K_nm": 5.4, "drude_lifetime_300K_fs": 9.6, "electronic_thermal_conductivity_by_wiedemann_franz_300K_W_per_m_K": 26, "plasma_energy_eV": 4.3, "plasma_energy_by_axis_eV": {"a": 4.6, "c": 3.4}, "root_mean_square_fermi_speed_1e6_m_per_s": 0.42, "states_of_both_spins_at_fermi_level_per_eV_per_atom": 0.69, "electron_phonon_coupling_lambda": 0.48, "transport_electron_phonon_coupling": 0.46, "phonon_energy_below_which_half_of_the_transport_coupling_lies_meV": 19, "phonon_energy_below_which_half_of_the_resistivity_at_77K_lies_meV": 14}, "ground_state": {"method": "r²SCAN", "program": "dft", "energy_above_hull_meV_per_atom": 0, "magnetic_order": "none"}, "notes_on_the_results": {"notes": ["The values aren't for the structure given, but for the one to which it relaxes again in PBEsol without spin–orbit coupling, where its volume is 2.5% smaller.", "In μΩ cm, the resistivity is 1207 times the transport coupling, λ_tr, over the square of the plasma energy in eV, times 0.96 for how fully 300 K excites the phonons, and times 0.97 for the rest: the current favours the states that scatter least, and the bands change within kT of the Fermi level. The rise with temperature and the value at 77 K are by Ziman's formula, which at 77 K lay 10 to 80% above the full Boltzmann equation in our tests.", "The wire is a square one along a, the best of three directions at right angles, whose walls scatter every electron diffusely. Wires in other directions may differ: in our two tests on cubic metals, they gave up to 7% more in NiAl, and about twice as much in ReO₃.", "The mean free path isn't scaled to the converged plasma energy, and its convergence with the mesh for the Fermi surface wasn't checked. With an eighth of the points on the mesh for the Fermi surface, the resistivity comes out within 1%, and the wire's differs by 1%. The full mesh's density of states is within 3% of the converged one. The phonons' own mesh wasn't refined. The phonons were calculated directly at none of the wavevectors that would double the primitive cell, so an instability there could be missed."]}, "run_times": {"this_property": ["PBEsol single point, 2 runs (5 atoms): 2 s (100 k-points) and 8 s (1,125 k-points) on 4 vCPUs (Intel Xeon).", "PBEsol relaxation (5 atoms, 512 k-points, 6 steps): 19 s on 4 vCPUs (Intel Xeon Platinum 8259CL).", "PBEsol+SOC DFPT electron–phonon coupling with its ground state, Boltzmann resistivity and Eliashberg equations (5 atoms, 200 k-points, 25-point q-mesh, 5,400-point fine k- and q-mesh): 94 min on 60 vCPUs (Intel Xeon).", "Together these used 94 vCPU-hours."]}}